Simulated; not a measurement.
{"step": "SiH3N(CH3)2* → SiH2N(CH3)2* + H*", "covered_by": "Cl*, 10 in the cell, or 8.5 a nm²", "face": "CoSi(100)", "about": "Part of a network of reactions for the thermal atomic layer deposition of CoSi on itself. The slab was cut from the crystal at rev-vdW-DF2's lattice (a = 4.419 Å), and is 7.5 Å thick, with its lowest 50% of atoms held and Co and Si outermost. In rev-vdW-DF2 it had the lowest surface energy, by only 1 to 3%, of 29 endings of 6 low-index faces that aren't polar, each in its smallest cell, at chemical potentials midway between those of the film's equilibria with its two neighbouring solids. In rev-vdW-DF2's tests of this slab with Cl, CO and an adatom, a finer k-mesh than the energies' moved an energy of adsorption by up to 0.008 eV (0.5%), a wider cell (where the site was the same) by 0.005 eV (0.3%), and more held layers by 0.01 eV (0.7%), where the percentages are of those energies' mean size. The clean slab has no moment in rev-vdW-DF2, but r²SCAN+rVV10 has a magnetic state that is 20 meV an atom lower, which isn't used.", "method": "Plane-wave PAW DFT in our DFT code. rev-vdW-DF2 made the structures and vibrations, from starts that learned potentials proposed, and r²SCAN+rVV10, optB88-vdW and RPBE are single points on those structures. optB88-vdW is close kin to rev-vdW-DF2, so their agreement shows little. RPBE has no dispersion, so it binds large fragments too weakly, to the slab and to each other. A star marks what is adsorbed. Energies are electronic, with no zero-point energy unless they say so. PET-MAD ran with D3 dispersion. The slab is Co48Si48, with its lowest 48 atoms held, in a cell of 1.17 nm² by 27.5 Å, with a dipole correction. Its k-mesh is 2×2 shifted for structures and 3×3 for energies, which are extrapolated from a Gaussian smearing of 0.2 eV. Each energy had a search for lower electronic states. rev-vdW-DF2's also tested for a magnet, and the other methods have spin only where it found one. In a bond or a structure the slab's atoms are marked (s) and the layer's (l), and z is from the slab's highest atom under the layer alone. Atoms count as bonded within 1.22 times the sum of their covalent radii plus 0.1 Å, and hollows of different stacking aren't told apart. Wavenumbers are with the slab held still, so by the reduced mass the stretch of a bond to one of its atoms is too low, by up to about half where that atom is much the lighter. The layer is held still too, so the stretch of a heavy atom's bond to one of its light atoms can be several times too low. The layer's copies are spectators, and whatever the equation names is added to them. Every structure has that same count, which stay whole on the slab but are arranged anew, and its energy is taken against the layer alone, as its own search arranged it, which needn't be the lowest way. What is added can squeeze the spectators into the rest of a small cell, which can cost more than on a wide face at this coverage. Only a metal atom that is added, bare or in a complex, may bond to spectators, and not if one of its ligands is their like. Any other bond to one counts as another species, and so as another step. Whether such a layer would form, or last at a process's temperature, isn't tested here. Each reactant and product is at its lowest found, in a cell of its own with the whole layer. But SiH3N(CH3)2* was sought by landing the free molecule, so a lower form may lie behind a barrier. A path may pass through such a form, and the values still count from the given one.", "the_layer_alone_in_rev-vdW-DF2": {"copies_by_their_bonds": {"Cl to 1 Co and 1 Si": 8, "Cl to 1 Si": 2}, "it_rebuilds_the_face": "It moves atoms of the slab by up to about 1.1 Å."}, "search": "The learned potential PET-MAD began 18 scans and 40 guesses with the bonds half made, tried tops in 64 further arrangements of the spectators, and refined the lowest. DFT tried 1 of its lowest paths, and a lower one may exist. Moves between sites, of the spectators too, are taken to be faster than the step.", "known_errors": ["Against 15 barriers of small molecules on Ru, Rh, Ir and NiAl, derived from measurements (three are those of functionals that match molecular beams, one of them RPBE), the mean absolute error was 0.41 eV (46% of the mean size) in rev-vdW-DF2, 0.50 (55%) in r²SCAN+rVV10, 0.35 (39%) in optB88-vdW and 0.16 (18%) in RPBE. On average rev-vdW-DF2 put the 7 from the gas 0.56 eV (77%) too low, the 5 splittings on the surface 0.29 eV (31%) too low and the 3 recombinations 0.28 eV (22%) too high. In rev-vdW-DF2, 29 differences between them of over 0.2 eV (0.87 on average) were 58% off, and 86% had the right sign. So rev-vdW-DF2 missed our pass mark (0.2 eV and 25%, with differences under 50% off and 85% right in sign). RPBE met it. Trends between faces are barely tested. No measured case had a halogen, a precursor or a large ligand, or was on Mo or a silicide.", "That check is of clean faces. Among spectators only two values were checked, water's binding among O on Ru and CO's barrier to burning among O on Rh (with 0.44 of a layer, against the measured 0.5), and the mean absolute error was 0.18 eV (20% of the mean size) in rev-vdW-DF2, 0.33 (37%) in r²SCAN+rVV10, 0.18 (21%) in optB88-vdW and 0.27 (30%) in RPBE. These are too few for a pass.", "A lower arrangement may exist. A fragment that is no step's reactant has seldom had such a start.", "Of 161 random states and tops on covered faces, a search twice as long from another seed found one lower by over 0.1 eV for 29 (18%), by 1.12 eV at most, and only a higher one for 25. It found one for 1 of the 2 that had none.", "In 14 random cases with no spin in the narrower cells, VASP's r²SCAN+rVV10 gave the saddles' heights over their two ends within 0.008 eV of this program's on average (1.0% of their mean size), and 0.04 eV at worst."], "outcome": "The top is a saddle that was converged on DFT's forces, with a negative curvature along its mode. DFT relaxations from its two sides gave the structures before and after it. Those could stop at 0.05 eV/Å, so either may be a shelf and no true minimum.", "top_above_the_reactants_eV": {"covered": {"rev-vdW-DF2": 0.7, "r²SCAN+rVV10": 0.63, "optB88-vdW": 0.97, "RPBE": 1.63, "range": "1.00 eV, 102% of their mean size (0.34 eV without RPBE)"}, "clean": {"rev-vdW-DF2": 0.07, "r²SCAN+rVV10": 0.09, "optB88-vdW": 0.09, "RPBE": 0.08}}, "top_above_the_free_molecule_eV": {"covered": {"rev-vdW-DF2": 0.28, "r²SCAN+rVV10": 0.21, "optB88-vdW": 0.42, "RPBE": 1.81, "range": "1.60 eV, 235% of their mean size (0.21 eV without RPBE)", "signs": "agree"}, "clean": {"rev-vdW-DF2": -1.98, "r²SCAN+rVV10": -2.25, "optB88-vdW": -1.88, "RPBE": -0.73}}, "rise_of_the_top_from_the_clean_face_eV": {"rev-vdW-DF2": 2.26, "r²SCAN+rVV10": 2.46, "optB88-vdW": 2.29, "RPBE": 2.54, "range": "0.28 eV, 12% of their mean size (0.20 eV without RPBE)", "signs": "agree"}, "rates": {"about": "By transition-state theory, at kT/h over the highest in free energy of the top and the two sides, with no tunnelling, diffusion or count of equivalent paths. Where two fragments meet, a constant is per site, and is to be multiplied by both coverages. The adsorbate's atoms vibrate harmonically on a rigid slab, with imaginary modes and those under 50 cm⁻¹ raised to that, which understates the entropy of what is loosely bound. They leave out the layer's own vibrations and the entropy of its arrangements. The products apart have no energy here, so no rise to them is counted.", "°C": [200, 300, 400], "forward": {"rev-vdW-DF2_zero_point_change_to_the_top_eV": -0.05, "rev-vdW-DF2_prefactor_over_the_top_at_300_°C_per_s": "1.2e+11", "log10_rate_constant_per_s": {"rev-vdW-DF2": [4.1, 5.3, 6.2], "r²SCAN+rVV10": [4.9, 6.0, 6.8], "optB88-vdW": [1.2, 2.9, 4.2], "RPBE": [-5.8, -2.8, -0.7], "range": [10.7, 8.8, 7.5], "range_without_RPBE": [3.7, 3.1, 2.6]}}, "from_the_gas": {"about": "Of an ideal gas that is trapped at every collision, and then either leaves or takes this step, on 15 sites a nm². It assumes a free way to where the path begins, which may be a ready hole in the layer, so the real chance may be orders of magnitude lower.", "collisions_per_site_and_s_at_10_Pa": [9300.0, 8500.0, 7800.0], "log10_chance_per_collision_if_the_way_in_is_free": {"rev-vdW-DF2": [-8.3, -7.6, -7.2], "r²SCAN+rVV10": [-7.5, -7.0, -6.6], "optB88-vdW": [-9.8, -8.8, -8.2], "RPBE": [-24.6, -21.1, -18.6], "range": [17.1, 14.1, 12.0], "range_without_RPBE": [2.3, 1.8, 1.6]}}}, "in_rev-vdW-DF2": {"apart": {"SiH3N(CH3)2*": "it lies clear of the slab", "H*": "H to 2 Co"}, "along_the_path": {"before": {"eV_against_the_top_on_the_structures_mesh": -0.34, "parting_Si10–H11_Å": 1.62, "bonded": "H to 1 Co"}, "top": {"eV_against_the_top_on_the_structures_mesh": 0.0, "parting_Si10–H11_Å": 2.44, "bonded": "Si to 1 Co; H to 1 Co"}, "after": {"eV_against_the_top_on_the_structures_mesh": -0.04, "parting_Si10–H11_Å": 2.77, "bonded": "Si to 1 Co; H to 2 Co"}}, "at_the_top": {"bonds_to_the_slab_Å": {"Si10–Co(s)": [2.4], "H11–Co(s)": [1.54]}, "own_bonds_Å": {"C1–N5": 1.45, "N5–C6": 1.45, "N5–Si10": 1.74, "Si10–H12": 1.49, "Si10–H13": 1.49}, "bader_charge_e": 0.21, "bader_charges_e": {"C1": 0.35, "N5": -1.39, "C6": 0.35, "Si10": 2.21}, "work_function_eV": {"the_layer_alone": 5.66, "with_it": 5.21}, "moment_of_the_cell_μB": 0.64, "wavenumbers_cm-1": "489i 60 98 124 135 144 186 226 241 314 324 361 378 493 629 749 816 873 985 1045 1068 1113 1175 1256 1394 1416 1417 1429 1439 1464 1721 2140 2186 2888 2894 2927 2932 3029 3036", "to_the_nearest_spectators_Å": ["H13–Cl(l) 2.57", "H12–Cl(l) 2.74", "H11–Cl(l) 2.74"], "structure_Å": "C1 0.00 0.00 3.38; H2 -0.30 0.07 4.44; H3 -0.87 -0.34 2.80; H4 0.80 -0.76 3.30; N5 0.45 1.30 2.91; C6 1.55 1.84 3.68; H7 1.27 1.89 4.75; H8 2.46 1.21 3.60; H9 1.81 2.85 3.34; Si10 -0.32 2.15 1.61; H11 1.45 2.39 -0.05; H12 -1.71 1.64 1.78; H13 -0.11 3.57 2.00; Co(s) 0.09 2.17 -0.75; Cl(l) 0.23 6.04 1.35; Cl(l) -3.40 -0.49 1.41; Cl(l) 3.78 2.54 1.37"}}, "notes": ["SiH3N(CH3)2* is bound differently on the clean face (N to 1 Si; Si to 1 Co and 1 Si; H to 1 Co), so the two faces' values are of unlike states.", "In RPBE the reactant lies above the free molecule at this structure, so barriers and rates from that state mean little there."], "doubts": ["The barrier to getting through the layer from the gas has no estimate here, and may be what limits this step.", "Some of these results are doubtful; see the notes after them."], "notes_on_the_results": {"doubts": ["SiH3N(CH3)2*, with the layer, moves an atom of the slab by about 1.13 Å, so it doesn't simply lie on the face as that was cut.", "In rev-vdW-DF2 2 of 5 starts of SiH3N(CH3)2* on the clean face didn't stay as they were. The lowest of those became SiH2N(CH3)2* + H*, 0.10 eV below the given state, which may be short-lived.", "On PET-MAD 37 of 112 starts of SiH3N(CH3)2* on the clean face broke up, so it may split as it lands. Its state is only the lowest that stayed whole.", "H*, with the layer, moves an atom of the slab by about 1.17 Å, so it doesn't simply lie on the face as that was cut.", "The top, with the layer, moves an atom of the slab by about 1.14 Å, so it doesn't simply lie on the face as that was cut.", "The top has a moment, but r²SCAN+rVV10 would make the whole slab a magnet. So that method ran without spin, and its energy includes rev-vdW-DF2's change with spin, of -0.01 eV."]}, "run_times": ["a search for a fragment's layers with the learned potential PET-MAD (114 atoms): 3,923 s on 16 vCPUs (AMD EPYC).", "anneals by molecular dynamics, and relaxations with a learned potential, and not DFT (106 atoms): 85 s on one shared H100.", "relaxations with a learned potential, and not DFT (106 atoms): 1 s on one shared H100.", "rev-vdW-DF2 relaxation of a slab in our DFT code, 5 runs (106 atoms): 100 to 143 s each on 16 vCPUs (AMD EPYC, Intel Xeon).", "rev-vdW-DF2 single point on a slab in our DFT code, with a search for lower electronic states, 5 runs (106 to 119 atoms): 41 to 1,283 s each on 16 vCPUs (AMD EPYC).", "a search for a fragment's poses with the learned potential PET-MAD (109 atoms): 1,378 s on 16 vCPUs (AMD EPYC).", "a search for a step's saddles with the learned potential PET-MAD, 2 runs (109 to 119 atoms): 1,131 to 1,692 s each on 16 vCPUs (AMD EPYC).", "a search for a fragment's poses among spectators with the learned potential PET-MAD (119 atoms): 1,619 s on 16 vCPUs (Intel Xeon).", "rev-vdW-DF2 search for a saddle and its ends in our DFT code, with the learned potential PET-MAD choosing the steps (119 atoms): 857 s on 16 vCPUs (AMD EPYC).", "r²SCAN+rVV10 single point on a slab in our DFT code, with a search for lower electronic states, 2 runs (106 to 119 atoms): 275 to 490 s each on 16 vCPUs (AMD EPYC, Intel Xeon).", "optB88-vdW single point on a slab in our DFT code, with a search for lower electronic states (106 atoms): 95 s on 16 vCPUs (AMD EPYC).", "RPBE single point on a slab in our DFT code, with a search for lower electronic states (106 atoms): 65 s on 16 vCPUs (AMD EPYC).", "optB88-vdW single point on a slab in our DFT code, with a search for lower electronic states (119 atoms): 672 s on 32 vCPUs (AMD EPYC).", "RPBE single point on a slab in our DFT code, with a search for lower electronic states (119 atoms): 743 s on 32 vCPUs (AMD EPYC).", "rev-vdW-DF2 force constants of an adsorbate by finite differences in our DFT code, 3 runs (119 atoms): 344 to 564 s each on 16 vCPUs (AMD EPYC)."]}